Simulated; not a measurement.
{"formula": "ZnIn2Se2S2", "space_group": "P1", "property": "point defect", "of": {"defect": "Al on Zn's site"}, "method": {"name": "HSE06 supercell at one k-point, with the atoms held where r²SCAN+rVV10 left them after a search in PBEsol, and corrected for its size", "program": "VASP 6.6.1, with our DFT code for the band gap and the permittivities, and pydefect 0.10.1 for the correction"}, "notes": ["Charges from +1 to −3 were calculated, in a supercell of 49 atoms whose images lie 10.5 Å apart. There, at one mean-value k-point, away from Γ, VASP relaxed 19 defect structures with PBEsol, and then, with r²SCAN+rVV10, the best at each charge that the defect held. A relaxation stops, often at its first step in the second functional, once it is predicted to gain under 4 meV more in the first or 8 meV in the second, and that gain is counted. One that runs out of steps may have up to 50 meV left. The size correction (after Kumagai and Oba) uses a static permittivity of 9.3 to 10.2 by axis.", "Only the nearest neighbours are listed, so longer bonds may be left out.", "A shallow level's depth isn't the hybrid's own, since the model takes its mass and permittivity from the study in r²SCAN.", "The remaining notes are on the crystal's structure and ground state.", "The gap in r²SCAN+rVV10 is typically 20 to 30% too narrow, by our tests."], "caution": "Some of these results are doubtful; see the notes after them.", "structure": {"cell": {"a": 5.554, "b": 5.603, "c": 6.878, "alpha": 113.34, "beta": 113.83, "gamma": 89.97}, "sites": [["Zn", "1a", 0, 0, 0], ["In", "1a", 0.5019, 0.4864, 0.0034], ["In", "1a", 0.7421, 0.2404, 0.5018], ["Se", "1a", 0.1322, 0.6447, 0.7328], ["Se", "1a", 0.9236, 0.8591, 0.2698], ["S", "1a", 0.3499, 0.3689, 0.2528], ["S", "1a", 0.6189, 0.0925, 0.7507]], "relaxed_in": "r²SCAN+rVV10", "starting_structure": "a calculated one from the Open Quantum Materials Database"}, "values": {"host_band_gap_eV": 2.18, "stable_charges": [1, 0], "transition_levels": [{"charges": "+1/0", "above_valence_band_eV": 2.15, "below_conduction_band_eV": 0.03, "kind": "shallow donor"}]}, "ground_state": {"method": "r²SCAN+rVV10", "program": "our DFT code", "energy_above_hull_meV_per_atom": 18, "magnetic_order": "none"}, "notes_on_the_results": {"notes": ["VASP then ran HSE06 on two of the defect's structures and on the perfect cell, with the atoms held. Those are the states that were stable in r²SCAN or might become so, and the hybrid hasn't tested any other charge. The valence-band top is the perfect cell's highest level, moved by r²SCAN's step from its k-point to the true top, and the gap of 2.2 eV is HSE06's by our DFT code.", "As the Fermi level rises through the gap, the defect's charge goes from +1 to 0. (+1/0) is shallow: no deeper state of its electron was found, and a hydrogen-like model with a calculated band mass of 0.19 free-electron masses binds it by roughly 0.028 eV. No negative state was found to be stable in the gap.", "Counting from the valence-band top, the study from r²SCAN+rVV10's energies, in the same gap, has (+1/0) shallow, about 0.028 eV from the conduction-band bottom by a hydrogen-like model.", "At a charge of +1, it has 2 S at 2.28 Å and 2 Se at 2.42 Å, where Zn had 2 S at 2.34 Å and 2 Se at 2.46 Å.", "At a charge of −3 at least one starting structure didn't settle, or rearranged the whole cell, and is left out."], "on_the_method": {"known_error": "Twenty donors' levels were 0.13 eV from measured ones on average, but the eight deeper than 0.1 eV were 0.3 off and the worst 1.2."}}, "run_times": {"this_property": ["Our DFT code, r²SCAN single point (7 atoms, 4×4×4 k-mesh): 13 s on 4 vCPUs (AMD EPYC).", "Our DFT code, r²SCAN single point (7 atoms, 294 k-points): 16 s on 16 vCPUs (AMD EPYC).", "Our DFT code, r²SCAN single point with band energies (7 atoms, 4×4×4 k-mesh, bands at 202 k-points): 14 s on 16 vCPUs (AMD EPYC).", "Our DFT code, r²SCAN single point with band energies (7 atoms, 4×4×4 k-mesh, bands at 7 k-points): 12 s on 4 vCPUs (AMD EPYC).", "Our DFT code, HSE06 single point (7 atoms, 4×4×4 k-mesh): 50 s on 16 vCPUs (AMD EPYC).", "Our DFT code, r²SCAN single point with band energies (7 atoms, 150 k-points, bands at 4 k-points): 27 s on 4 vCPUs (Intel Xeon).", "Our DFT code, r²SCAN DFPT Γ-point phonons, permittivity and Born charges with their ground state (7 atoms, 96 k-points, 294-point k-mesh for the density and further k-points of its own for the field's response): 85 s on 16 vCPUs (AMD EPYC).", "pydefect, finite-size charge corrections, 28 runs: 2 to 3 s each on 4 vCPUs, summing to 64 s.", "Its runs, timed or not, include those on the perfect crystal, and the semilocal search for the defect's structures."]}}